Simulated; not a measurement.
{"material": "amorphous Ge₀.₆Mg₀.₄O₁.₃₇N₀.₁₅ on SiGe₃", "family": "amorphous insulators on silicon, germanium and other cubic channels", "design": {"channel": "SiGe3", "host": "Ge", "guest": "Mg", "share": 0.4, "nitrogen": 0.1}, "what": "one periodic stack of amorphous Ge₀.₆Mg₀.₄O₁.₃₇N₀.₁₅ and SiGe₃(001), with two interfaces", "formula": "Mg23Ge98N10O92Si24", "method": "A stack is periodic, with two abrupt interfaces on SiGe₃(001), and has no native oxide, interlayer, hydrogen or fixed charge. The insulator has just enough extra anions to take the electrons of the faces' cut bonds. The channel is an unstrained, ordered cell of eight atoms, and not a random alloy. The insulator was melted and quenched between the faces by the learned potential PET-MAD, with every mass set to 25 u, under restraints that keep the channel whole, its back bonds free of anions, the anions apart and the film unpolarised. Then r²SCAN relaxed it for up to about eight steps at one k-point, with the channel's inner planes held, and lined up the two sides by the potentials at their atoms. The insulator's edges are medians over 6 cells of the glass alone, which PET-MAD quenched and r²SCAN relaxed. They are from PBE0 with 1/ε∞ of exact exchange, in one snapshot of PET-MAD's zero-point and 300 K vibrations. The channel's edges are HSE06's at r²SCAN's lattice, with the valence edge raised as spin–orbit coupling raises r²SCAN's. The code is our DFT code, but for the channel's lattice and spin–orbit shift and the glass's ε∞, which are VASP's.", "check_against_measurements": {"summary": "This method failed its check, against internal photoemission from one group on 12 channels and photoemission from seven groups on silicon. Between channels, a change in the insulator's conduction edge over the channel's valence edge was 0.68 eV off (root mean square), where 0.5 was allowed and predicting no change gives 0.70. A change of insulator was 0.69 eV off for electrons, against 0.64, and 0.87 for holes, against 0.92. Without silica, both were about twice as far off as predicting no change. Against internal photoemission, the conduction edges of insulators other than silica lay 0.5 eV too low on silicon, on average, and 0.5 eV too high on germanium. Barriers for holes were 0.7 eV too high on average, and Al₂O₃'s and HfO₂'s on silicon 0.9 to 2.3 eV too high. Nine of the alloy channels weren't compared, SiGe among them. The channel's gap, which the barrier for electrons subtracts, is unchecked, as are the density, the permittivity and the bonds.", "properties": {}}, "caveats": ["The potential feels no long-range field, and it sets where the ions near the interface end up, and so the interface's dipole. Melting eight pairs again in r²SCAN moved their mean barriers by up to 0.7 eV, and the standard errors leave that out.", "A stack has a gap if r²SCAN gives it over 0.3 eV at its one k-point. The others are averaged in, and the mean is unsound if they are the majority.", "By our own rule, a cell is partly crystallised if its cations' strongest Bragg peak is over half a perfect crystal's. Glassy ones have 0.15 to 0.4 of it, and some lie between.", "The hybrid's gaps of these glasses can miss those of real films by about 2 eV either way. Silica's is 9.9 eV against a measured 8.9 (Afanas'ev and Stesmans, 2000)."], "this_stack": {"electron_barrier_ev": 1.173, "hole_barrier_ev": 3.511, "r2scan_gap_at_one_k_point_ev": 0.988}, "mean_of_all_stacks": {"electron_barrier_ev": 1.176, "hole_barrier_ev": 3.507, "percent_with_a_gap": 50.0}, "partly_crystallised": false, "strongest_bragg_peak_of_the_cations": 0.154, "mean_atom_of_the_channel_faces": {"bonds_to_insulator_anions": 2.062, "bonds_to_insulator_cations": 0.125, "bonds_along_the_face": 0.0, "share_with_under_four_bonds": 0.0}, "largest_force_left_ev_angstrom": 0.085, "quench_ps": 14.7, "structure_from_learned_potential": {"lattice_angstrom": [[11.229, 0.0, 0.0], [0.0, 11.229, 0.0], [0.0, 0.0, 32.199]], "sites_fractional": [["Ge", 0.9929, 0.9863, 0.4362], ["Ge", 0.2738, 0.2812, 0.4394], ["Ge", 0.0359, 0.5194, 0.4389], ["Ge", 0.2239, 0.7531, 0.4361], ["Ge", 0.535, 0.0119, 0.4406], ["Ge", 0.7428, 0.2282, 0.4359], ["Ge", 0.4905, 0.4914, 0.4378], ["Ge", 0.7759, 0.7829, 0.4331], ["Ge", 0.381, 0.125, 0.3986], ["Ge", 0.3771, 0.6348, 0.3952], ["Ge", 0.8831, 0.1256, 0.3914], ["Ge", 0.8801, 0.6221, 0.396], ["Si", 0.1422, 0.3873, 0.3913], ["Si", 0.122, 0.8816, 0.389], ["Si", 0.6306, 0.3766, 0.3948], ["Si", 0.6374, 0.8887, 0.3895], ["Si", 0.2549, 0.0049, 0.3512], ["Si", 0.2575, 0.5094, 0.3488], ["Si", 0.7571, 0.0065, 0.3473], ["Si", 0.7524, 0.4999, 0.3516], ["Ge", 0.0092, 0.2593, 0.3506], ["Ge", 0.9992, 0.749, 0.3491], ["Ge", 0.5017, 0.2516, 0.3515], ["Ge", 0.506, 0.7577, 0.3508], ["Ge", 0.1264, 0.1236, 0.3051], ["Ge", 0.3736, 0.3764, 0.3051], ["Ge", 0.1264, 0.6236, 0.3051], ["Ge", 0.3736, 0.8764, 0.3051], ["Ge", 0.6264, 0.1236, 0.3051], ["Ge", 0.8736, 0.3764, 0.3051], ["Ge", 0.6264, 0.6236, 0.3051], ["Ge", 0.8736, 0.8764, 0.3051], ["Ge", 0.0014, 0.9986, 0.2606], ["Ge", 0.2486, 0.2514, 0.2606], ["Ge", 0.0014, 0.4986, 0.2606], ["Ge", 0.2486, 0.7514, 0.2606], ["Ge", 0.5014, 0.9986, 0.2606], ["Ge", 0.7486, 0.2514, 0.2606], ["Ge", 0.5014, 0.4986, 0.2606], ["Ge", 0.7486, 0.7514, 0.2606], ["Ge", 0.3736, 0.1236, 0.217], ["Ge", 0.3736, 0.6236, 0.217], ["Ge", 0.8736, 0.1236, 0.217], ["Ge", 0.8736, 0.6236, 0.217], ["Si", 0.1264, 0.3764, 0.217], ["Si", 0.1264, 0.8764, 0.217], ["Si", 0.6264, 0.3764, 0.217], ["Si", 0.6264, 0.8764, 0.217], ["Si", 0.2486, 0.9986, 0.1744], ["Si", 0.2486, 0.4986, 0.1744], ["Si", 0.7486, 0.9986, 0.1744], ["Si", 0.7486, 0.4986, 0.1744], ["Ge", 0.0014, 0.2514, 0.1744], ["Ge", 0.0014, 0.7514, 0.1744], ["Ge", 0.5014, 0.2514, 0.1744], ["Ge", 0.5014, 0.7514, 0.1744], ["Ge", 0.1264, 0.1236, 0.1308], ["Ge", 0.3736, 0.3764, 0.1308], ["Ge", 0.1264, 0.6236, 0.1308], ["Ge", 0.3736, 0.8764, 0.1308], ["Ge", 0.6264, 0.1236, 0.1308], ["Ge", 0.8736, 0.3764, 0.1308], ["Ge", 0.6264, 0.6236, 0.1308], ["Ge", 0.8736, 0.8764, 0.1308], ["Ge", 0.9977, 0.0055, 0.0861], ["Ge", 0.244, 0.2552, 0.0838], ["Ge", 0.0022, 0.5012, 0.0863], ["Ge", 0.2533, 0.7431, 0.0889], ["Ge", 0.5022, 0.0035, 0.0839], ["Ge", 0.7485, 0.2498, 0.0844], ["Ge", 0.5037, 0.4992, 0.0875], ["Ge", 0.7452, 0.7534, 0.0863], ["Ge", 0.3649, 0.1226, 0.0401], ["Ge", 0.3769, 0.6194, 0.044], ["Ge", 0.8754, 0.1271, 0.037], ["Ge", 0.8632, 0.617, 0.0461], ["Si", 0.1339, 0.3959, 0.0393], ["Si", 0.1262, 0.8692, 0.0515], ["Si", 0.6322, 0.3883, 0.0436], ["Si", 0.6373, 0.8857, 0.0401], ["Si", 0.2575, 0.9603, 0.0075], ["Si", 0.2802, 0.4965, 0.9938], ["Si", 0.7862, 0.9714, 0.9939], ["Si", 0.755, 0.5018, 0.9928], ["Ge", 0.9797, 0.2965, 0.9993], ["Ge", 0.9928, 0.7537, 0.0094], ["Ge", 0.479, 0.2804, 0.0039], ["Ge", 0.4827, 0.7718, 0.0047], ["O", 0.5698, 0.2057, 0.8119], ["O", 0.4171, 0.5388, 0.885], ["O", 0.7427, 0.039, 0.7753], ["Ge", 0.2816, 0.9869, 0.6011], ["O", 0.1326, 0.6386, 0.4607], ["Ge", 0.0065, 0.1331, 0.5247], ["O", 0.7865, 0.2739, 0.9159], ["O", 0.0186, 0.2783, 0.5452], ["O", 0.1621, 0.9858, 0.9705], ["Ge", 0.0367, 0.8816, 0.8555], ["Ge", 0.0914, 0.263, 0.7358], ["O", 0.1663, 0.6981, 0.7709], ["O", 0.1808, 0.4246, 0.8866], ["Ge", 0.8449, 0.3314, 0.6108], ["O", 0.6313, 0.9396, 0.7041], ["Ge", 0.6835, 0.966, 0.9016], ["O", 0.6292, 0.8505, 0.8223], ["N", 0.0821, 0.1328, 0.7016], ["O", 0.2016, 0.2597, 0.485], ["O", 0.7795, 0.3037, 0.5639], ["O", 0.0095, 0.4498, 0.4854], ["O", 0.5412, 0.2268, 0.9528], ["O", 0.7631, 0.5345, 0.5243], ["O", 0.6374, 0.2117, 0.7251], ["O", 0.5171, 0.7493, 0.6678], ["O", 0.1584, 0.3791, 0.6257], ["O", 0.3112, 0.3577, 0.5605], ["O", 0.4747, 0.3912, 0.7427], ["Mg", 0.8692, 0.3989, 0.5177], ["Ge", 0.2054, 0.9966, 0.9179], ["Mg", 0.1582, 0.5764, 0.72], ["O", 0.6774, 0.8889, 0.6227], ["O", 0.0756, 0.0075, 0.8871], ["Mg", 0.7081, 0.1825, 0.5248], ["N", 0.053, 0.8296, 0.5416], ["Ge", 0.2431, 0.705, 0.8181], ["Ge", 0.7835, 0.8889, 0.8026], ["O", 0.6901, 0.7451, 0.4763], ["O", 0.3704, 0.3851, 0.9837], ["O", 0.939, 0.3169, 0.7155], ["O", 0.7872, 0.2627, 0.8114], ["N", 0.8194, 0.0626, 0.6839], ["Ge", 0.3993, 0.158, 0.6433], ["O", 0.2423, 0.8331, 0.4844], ["O", 0.5415, 0.4998, 0.6634], ["Mg", 0.1514, 0.6782, 0.5265], ["O", 0.751, 0.6401, 0.9665], ["O", 0.7377, 0.0249, 0.9501], ["O", 0.9812, 0.7652, 0.8829], ["N", 0.7861, 0.7798, 0.7619], ["O", 0.5267, 0.7071, 0.7533], ["Mg", 0.5182, 0.9199, 0.6561], ["Mg", 0.4082, 0.9265, 0.8616], ["O", 0.4255, 0.057, 0.6881], ["Mg", 0.6454, 0.4862, 0.6138], ["Ge", 0.51, 0.8186, 0.7887], ["O", 0.7213, 0.8117, 0.9127], ["Mg", 0.1178, 0.8695, 0.7687], ["Ge", 0.9082, 0.7487, 0.7278], ["O", 0.6497, 0.1141, 0.4596], ["O", 0.1724, 0.8579, 0.828], ["O", 0.383, 0.0924, 0.8495], ["N", 0.1929, 0.3862, 0.7354], ["Ge", 0.9413, 0.3032, 0.8135], ["O", 0.4391, 0.0181, 0.6129], ["O", 0.3648, 0.8731, 0.992], ["O", 0.0235, 0.8496, 0.7188], ["O", 0.5318, 0.9909, 0.902], ["Ge", 0.5524, 0.4934, 0.8617], ["O", 0.8746, 0.0497, 0.5412], ["Ge", 0.81, 0.9233, 0.6528], ["Ge", 0.4385, 0.6064, 0.5675], ["O", 0.886, 0.8795, 0.4547], ["Mg", 0.1145, 0.225, 0.5986], ["Mg", 0.6283, 0.3501, 0.7775], ["O", 0.5293, 0.5607, 0.4852], ["O", 0.044, 0.2156, 0.7872], ["O", 0.9289, 0.9299, 0.6178], ["Ge", 0.7069, 0.1293, 0.821], ["Mg", 0.4436, 0.5532, 0.7639], ["O", 0.9335, 0.5098, 0.9081], ["Mg", 0.6197, 0.3691, 0.6936], ["O", 0.2409, 0.949, 0.7358], ["O", 0.2552, 0.1386, 0.6197], ["O", 0.8206, 0.78, 0.6788], ["Ge", 0.2936, 0.4769, 0.8552], ["N", 0.5684, 0.7091, 0.5553], ["Mg", 0.0941, 0.5851, 0.9131], ["Mg", 0.4387, 0.1445, 0.9068], ["O", 0.6483, 0.4549, 0.9585], ["N", 0.3445, 0.1826, 0.7624], ["O", 0.0772, 0.6209, 0.6442], ["Mg", 0.3338, 0.6937, 0.9167], ["Ge", 0.8769, 0.4641, 0.739], ["O", 0.3659, 0.5865, 0.6178], ["Ge", 0.9237, 0.9016, 0.5619], ["Ge", 0.6432, 0.68, 0.928], ["Ge", 0.1507, 0.9404, 0.5202], ["O", 0.2478, 0.5786, 0.9548], ["O", 0.7396, 0.6339, 0.6192], ["O", 0.8845, 0.8663, 0.9844], ["O", 0.0242, 0.2828, 0.9446], ["Ge", 0.9409, 0.171, 0.681], ["O", 0.8017, 0.8048, 0.5559], ["O", 0.8126, 0.2635, 0.483], ["O", 0.2657, 0.142, 0.9189], ["O", 0.5738, 0.3476, 0.8822], ["O", 0.5433, 0.2313, 0.5262], ["O", 0.3621, 0.2869, 0.676], ["O", 0.3337, 0.6707, 0.5359], ["Ge", 0.4382, 0.6162, 0.668], ["O", 0.5663, 0.4897, 0.8096], ["O", 0.9265, 0.4673, 0.6111], ["N", 0.7633, 0.0161, 0.8556], ["O", 0.2954, 0.9418, 0.5488], ["O", 0.5214, 0.4674, 0.5686], ["O", 0.7331, 0.3628, 0.6462], ["N", 0.9479, 0.5917, 0.7159], ["Mg", 0.148, 0.2579, 0.8975], ["O", 0.9837, 0.2878, 0.866], ["Ge", 0.6956, 0.0719, 0.7209], ["Ge", 0.654, 0.6284, 0.5096], ["O", 0.2986, 0.8772, 0.9058], ["Ge", 0.0858, 0.5072, 0.6087], ["O", 0.9348, 0.4441, 0.7907], ["O", 0.9477, 0.2205, 0.6286], ["O", 0.6537, 0.5946, 0.8838], ["Ge", 0.406, 0.2031, 0.8138], ["O", 0.3131, 0.5542, 0.8073], ["O", 0.4919, 0.9313, 0.4823], ["Mg", 0.3309, 0.3986, 0.6244], ["O", 0.8639, 0.4048, 0.9845], ["O", 0.2177, 0.8995, 0.6374], ["O", 0.4706, 0.9644, 0.7719], ["O", 0.502, 0.7149, 0.9492], ["O", 0.4758, 0.2683, 0.6124], ["O", 0.2175, 0.6477, 0.8697], ["N", 0.0726, 0.0434, 0.4819], ["Mg", 0.1341, 0.9545, 0.686], ["Mg", 0.8985, 0.6176, 0.6496], ["O", 0.1111, 0.0686, 0.5608], ["O", 0.1198, 0.5321, 0.5569], ["O", 0.3843, 0.3885, 0.4563], ["Ge", 0.3657, 0.036, 0.7391], ["Ge", 0.9185, 0.3605, 0.9113], ["Mg", 0.8881, 0.7475, 0.9317], ["Ge", 0.6921, 0.7553, 0.5902], ["Mg", 0.6514, 0.7641, 0.7134], ["Ge", 0.6459, 0.3259, 0.9291], ["O", 0.3557, 0.3311, 0.8398], ["O", 0.725, 0.4438, 0.7376], ["O", 0.9473, 0.9119, 0.8108], ["O", 0.3934, 0.7824, 0.8251], ["Ge", 0.4596, 0.3154, 0.5574], ["O", 0.0306, 0.6917, 0.9619], ["Mg", 0.1544, 0.3855, 0.5224], ["Ge", 0.3394, 0.3209, 0.7294], ["Mg", 0.4031, 0.8293, 0.5164], ["O", 0.3378, 0.5879, 0.7078]]}, "structure_after_r2scan": {"lattice_angstrom": [[11.229, 0.0, 0.0], [0.0, 11.229, 0.0], [0.0, 0.0, 32.199]], "sites_fractional": [["Ge", 0.9885, 0.9789, 0.4361], ["Ge", 0.2686, 0.2728, 0.436], ["Ge", 0.0297, 0.5081, 0.436], ["Ge", 0.2185, 0.7363, 0.4316], ["Ge", 0.529, 0.0052, 0.4382], ["Ge", 0.7338, 0.2257, 0.432], ["Ge", 0.4836, 0.4825, 0.4348], ["Ge", 0.7716, 0.777, 0.4315], ["Ge", 0.3767, 0.1179, 0.3975], ["Ge", 0.3766, 0.6288, 0.3932], ["Ge", 0.8812, 0.1223, 0.3916], ["Ge", 0.8755, 0.6164, 0.3957], ["Si", 0.1395, 0.3814, 0.3895], ["Si", 0.1184, 0.8756, 0.3886], ["Si", 0.6249, 0.3732, 0.3923], ["Si", 0.6361, 0.885, 0.3887], ["Si", 0.2515, 0.0003, 0.3503], ["Si", 0.2544, 0.5057, 0.3475], ["Si", 0.7556, 0.0039, 0.3468], ["Si", 0.7492, 0.4974, 0.3503], ["Ge", 0.0064, 0.2557, 0.3495], ["Ge", 0.9951, 0.7451, 0.3485], ["Ge", 0.497, 0.2469, 0.3502], ["Ge", 0.505, 0.7558, 0.3495], ["Ge", 0.1264, 0.1236, 0.3051], ["Ge", 0.3736, 0.3764, 0.3051], ["Ge", 0.1264, 0.6236, 0.3051], ["Ge", 0.3736, 0.8764, 0.3051], ["Ge", 0.6264, 0.1236, 0.3051], ["Ge", 0.8736, 0.3764, 0.3051], ["Ge", 0.6264, 0.6236, 0.3051], ["Ge", 0.8736, 0.8764, 0.3051], ["Ge", 0.0014, 0.9986, 0.2606], ["Ge", 0.2486, 0.2514, 0.2606], ["Ge", 0.0014, 0.4986, 0.2606], ["Ge", 0.2486, 0.7514, 0.2606], ["Ge", 0.5014, 0.9986, 0.2606], ["Ge", 0.7486, 0.2514, 0.2606], ["Ge", 0.5014, 0.4986, 0.2606], ["Ge", 0.7486, 0.7514, 0.2606], ["Ge", 0.3736, 0.1236, 0.217], ["Ge", 0.3736, 0.6236, 0.217], ["Ge", 0.8736, 0.1236, 0.217], ["Ge", 0.8736, 0.6236, 0.217], ["Si", 0.1264, 0.3764, 0.217], ["Si", 0.1264, 0.8764, 0.217], ["Si", 0.6264, 0.3764, 0.217], ["Si", 0.6264, 0.8764, 0.217], ["Si", 0.2486, 0.9986, 0.1744], ["Si", 0.2486, 0.4986, 0.1744], ["Si", 0.7486, 0.9986, 0.1744], ["Si", 0.7486, 0.4986, 0.1744], ["Ge", 0.0014, 0.2514, 0.1744], ["Ge", 0.0014, 0.7514, 0.1744], ["Ge", 0.5014, 0.2514, 0.1744], ["Ge", 0.5014, 0.7514, 0.1744], ["Ge", 0.1264, 0.1236, 0.1308], ["Ge", 0.3736, 0.3764, 0.1308], ["Ge", 0.1264, 0.6236, 0.1308], ["Ge", 0.3736, 0.8764, 0.1308], ["Ge", 0.6264, 0.1236, 0.1308], ["Ge", 0.8736, 0.3764, 0.1308], ["Ge", 0.6264, 0.6236, 0.1308], ["Ge", 0.8736, 0.8764, 0.1308], ["Ge", 0.9977, 0.0046, 0.0862], ["Ge", 0.2444, 0.2534, 0.0837], ["Ge", 0.0006, 0.5008, 0.0862], ["Ge", 0.2525, 0.7436, 0.0888], ["Ge", 0.5008, 0.0021, 0.0835], ["Ge", 0.7474, 0.2498, 0.0839], ["Ge", 0.5025, 0.4983, 0.0869], ["Ge", 0.7459, 0.7512, 0.0862], ["Ge", 0.3618, 0.1185, 0.0384], ["Ge", 0.3712, 0.6158, 0.0431], ["Ge", 0.8727, 0.1233, 0.0366], ["Ge", 0.8607, 0.6136, 0.0444], ["Si", 0.1296, 0.3911, 0.039], ["Si", 0.1241, 0.8673, 0.0506], ["Si", 0.6278, 0.3847, 0.0417], ["Si", 0.6339, 0.8802, 0.0394], ["Si", 0.2551, 0.9551, 0.0056], ["Si", 0.2728, 0.4894, 0.9936], ["Si", 0.7826, 0.9673, 0.9944], ["Si", 0.7511, 0.4939, 0.9916], ["Ge", 0.9763, 0.2904, 0.9989], ["Ge", 0.9915, 0.7505, 0.0089], ["Ge", 0.4736, 0.2761, 0.0018], ["Ge", 0.4782, 0.767, 0.0037], ["O", 0.5593, 0.1929, 0.8086], ["O", 0.4097, 0.521, 0.8832], ["O", 0.7257, 0.0194, 0.7735], ["Ge", 0.2467, 0.9951, 0.5948], ["O", 0.127, 0.6265, 0.4581], ["Ge", 0.0096, 0.1095, 0.5283], ["O", 0.7787, 0.2561, 0.9173], ["O", 0.0131, 0.2589, 0.5439], ["O", 0.1599, 0.9738, 0.968], ["Ge", 0.0182, 0.8529, 0.8542], ["Ge", 0.0779, 0.2429, 0.7339], ["O", 0.1584, 0.6774, 0.7694], ["O", 0.1718, 0.4069, 0.8838], ["Ge", 0.8232, 0.3163, 0.6084], ["O", 0.6143, 0.924, 0.6985], ["Ge", 0.6756, 0.9612, 0.9035], ["O", 0.6091, 0.8354, 0.8199], ["N", 0.0659, 0.1168, 0.6982], ["O", 0.1966, 0.2456, 0.4814], ["O", 0.7671, 0.2893, 0.5601], ["O", 0.0021, 0.4347, 0.4819], ["O", 0.5266, 0.2259, 0.948], ["O", 0.758, 0.53, 0.519], ["O", 0.6229, 0.1931, 0.7225], ["O", 0.4934, 0.7393, 0.6641], ["O", 0.1367, 0.3772, 0.6264], ["O", 0.2963, 0.353, 0.5586], ["O", 0.4621, 0.3734, 0.7428], ["Mg", 0.8603, 0.3907, 0.5153], ["Ge", 0.1936, 0.9742, 0.9147], ["Mg", 0.1488, 0.5522, 0.7245], ["O", 0.6621, 0.8763, 0.6186], ["O", 0.0569, 0.9748, 0.8874], ["Mg", 0.6854, 0.1843, 0.5185], ["N", 0.0493, 0.81, 0.5384], ["Ge", 0.2313, 0.6862, 0.8177], ["Ge", 0.7625, 0.8682, 0.7999], ["O", 0.6742, 0.7374, 0.4719], ["O", 0.3649, 0.3806, 0.9823], ["O", 0.9253, 0.3001, 0.7136], ["O", 0.7763, 0.2452, 0.8081], ["N", 0.8039, 0.0445, 0.6817], ["Ge", 0.3881, 0.1479, 0.6402], ["O", 0.2452, 0.8185, 0.479], ["O", 0.5334, 0.4952, 0.666], ["Mg", 0.1401, 0.6543, 0.5248], ["O", 0.748, 0.6325, 0.9649], ["O", 0.733, 0.0215, 0.9508], ["O", 0.9698, 0.7332, 0.882], ["N", 0.7648, 0.7636, 0.758], ["O", 0.5082, 0.6916, 0.7493], ["Mg", 0.4944, 0.9088, 0.6504], ["Mg", 0.4143, 0.9046, 0.8624], ["O", 0.4104, 0.0442, 0.6847], ["Mg", 0.6239, 0.474, 0.6145], ["Ge", 0.4922, 0.8023, 0.785], ["O", 0.7161, 0.8073, 0.9136], ["Mg", 0.11, 0.847, 0.7652], ["Ge", 0.89, 0.7309, 0.7253], ["O", 0.6399, 0.1127, 0.4564], ["O", 0.151, 0.8356, 0.8251], ["O", 0.3856, 0.0676, 0.8468], ["N", 0.1801, 0.3655, 0.7343], ["Ge", 0.9295, 0.2857, 0.812], ["O", 0.4165, 0.0143, 0.608], ["O", 0.3632, 0.8696, 0.9896], ["O", 0.0073, 0.8308, 0.7175], ["O", 0.5224, 0.9769, 0.9056], ["Ge", 0.549, 0.491, 0.8593], ["O", 0.8772, 0.0267, 0.5407], ["Ge", 0.7935, 0.9067, 0.65], ["Ge", 0.427, 0.595, 0.5651], ["O", 0.8815, 0.8719, 0.4541], ["Mg", 0.0927, 0.2202, 0.6021], ["Mg", 0.6182, 0.3388, 0.7775], ["O", 0.5195, 0.5489, 0.4831], ["O", 0.0293, 0.1956, 0.7851], ["O", 0.9169, 0.9067, 0.6167], ["Ge", 0.6939, 0.1136, 0.8192], ["Mg", 0.4324, 0.5364, 0.7625], ["O", 0.9221, 0.4927, 0.9053], ["Mg", 0.6005, 0.3512, 0.6927], ["O", 0.2271, 0.931, 0.7316], ["O", 0.2427, 0.146, 0.6187], ["O", 0.8029, 0.7629, 0.676], ["Ge", 0.2886, 0.4535, 0.8537], ["N", 0.5551, 0.7007, 0.5512], ["Mg", 0.0761, 0.5808, 0.9095], ["Mg", 0.4252, 0.127, 0.9053], ["O", 0.6474, 0.4492, 0.9549], ["N", 0.3314, 0.1633, 0.7605], ["O", 0.0449, 0.6263, 0.6334], ["Mg", 0.3243, 0.6754, 0.9158], ["Ge", 0.8638, 0.4463, 0.7367], ["O", 0.3562, 0.5694, 0.6158], ["Ge", 0.9206, 0.8799, 0.5608], ["Ge", 0.6378, 0.6741, 0.9278], ["Ge", 0.1499, 0.9088, 0.5125], ["O", 0.2369, 0.5662, 0.9536], ["O", 0.7188, 0.6207, 0.6155], ["O", 0.881, 0.863, 0.9839], ["O", 0.0175, 0.2699, 0.9438], ["Ge", 0.9221, 0.1559, 0.6798], ["O", 0.7954, 0.7873, 0.5531], ["O", 0.7948, 0.2659, 0.4796], ["O", 0.2504, 0.121, 0.912], ["O", 0.5885, 0.3474, 0.8767], ["O", 0.5209, 0.2241, 0.5224], ["O", 0.3569, 0.2771, 0.6748], ["O", 0.3205, 0.6601, 0.5343], ["Ge", 0.4208, 0.6031, 0.6666], ["O", 0.5579, 0.4853, 0.8069], ["O", 0.9046, 0.4515, 0.6086], ["N", 0.7444, 0.0051, 0.8551], ["O", 0.282, 0.9358, 0.544], ["O", 0.5118, 0.4581, 0.5657], ["O", 0.7107, 0.3457, 0.6436], ["N", 0.9336, 0.5743, 0.7128], ["Mg", 0.1352, 0.243, 0.8961], ["O", 0.9716, 0.2706, 0.8645], ["Ge", 0.6789, 0.0525, 0.7186], ["Ge", 0.6442, 0.6197, 0.5058], ["O", 0.2912, 0.8582, 0.9028], ["Ge", 0.0618, 0.4991, 0.6052], ["O", 0.9248, 0.4258, 0.788], ["O", 0.9258, 0.2072, 0.6275], ["O", 0.6396, 0.6025, 0.8805], ["Ge", 0.3978, 0.1811, 0.8116], ["O", 0.3013, 0.5341, 0.8061], ["O", 0.4857, 0.9271, 0.4807], ["Mg", 0.3086, 0.3839, 0.6224], ["O", 0.861, 0.397, 0.9827], ["O", 0.2026, 0.9005, 0.633], ["O", 0.4588, 0.9464, 0.7665], ["O", 0.4955, 0.7056, 0.9485], ["O", 0.4633, 0.2633, 0.61], ["O", 0.2086, 0.6332, 0.869], ["N", 0.0729, 0.0286, 0.4832], ["Mg", 0.1164, 0.9366, 0.6824], ["Mg", 0.8757, 0.6072, 0.6456], ["O", 0.1012, 0.0563, 0.5703], ["O", 0.0989, 0.51, 0.5531], ["O", 0.3769, 0.381, 0.4529], ["Ge", 0.3514, 0.0192, 0.7353], ["Ge", 0.9086, 0.3442, 0.911], ["Mg", 0.8801, 0.7443, 0.9329], ["Ge", 0.6793, 0.7439, 0.5859], ["Mg", 0.6308, 0.7495, 0.7086], ["Ge", 0.6398, 0.319, 0.9264], ["O", 0.3516, 0.3082, 0.8394], ["O", 0.7124, 0.4246, 0.7354], ["O", 0.9216, 0.8841, 0.8117], ["O", 0.3783, 0.7679, 0.8222], ["Ge", 0.4439, 0.3083, 0.5555], ["O", 0.0249, 0.6881, 0.9608], ["Mg", 0.1438, 0.3652, 0.5196], ["Ge", 0.328, 0.303, 0.7283], ["Mg", 0.4012, 0.8215, 0.5155], ["O", 0.3207, 0.5684, 0.7058]]}, "definitions": "The barrier for holes is the channel's valence edge less the insulator's, and that for electrons is the insulator's conduction edge less the channel's. By our own rule, the glass's valence edge passes over one filled level for every 20 anions, which in oxides usually puts it 0.2 to 0.7 eV under the highest, and with nitrogen can put it further. Its conduction edge passes over up to as many empty levels that are spread over fewer than ten atoms.", "run_times": ["r²SCAN and HSE06 on the channel's crystal in our DFT code (8 atoms): 227 s on 16 vCPUs (AMD EPYC).", "melt, quench and vibrations of the glass with PET-MAD, 6 runs (121 atoms): 3,193 to 3,471 s each on 4 vCPUs (AMD EPYC).", "r²SCAN relaxation of the glass in our DFT code, 6 runs (121 atoms): 292 to 993 s each on 16 vCPUs (AMD EPYC, Intel Xeon).", "levels of the glass in our DFT code, once with HSE06 and twice with dielectric-dependent PBE0, 6 runs (121 atoms): 410 to 2,894 s each on 16 vCPUs (AMD EPYC, Intel Xeon).", "melt and quench of the insulator on the channel with PET-MAD, 10 runs (247 atoms): 771 to 1,704 s each on 16 vCPUs (AMD EPYC, Intel Xeon).", "r²SCAN relaxation of the stack in our DFT code, 10 runs (247 atoms): 193 to 1,068 s each on 16 vCPUs (Intel Xeon)."]}